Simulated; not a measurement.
{"formula": "CaY2O4", "space_group": "Cmcm", "property": "point defect", "of": {"defect": "La on Ca's site"}, "method": {"name": "r²SCAN supercell at one k-point, searched from several starting structures in PBEsol, corrected for its size, and set against HSE06's band edges", "program": "VASP 6.6.1, with our DFT code for the band edges and the permittivity, and pydefect 0.10.1 for the correction"}, "notes": ["Charges from +1 to −1 were calculated, in a supercell of 70 atoms whose images lie 9.9 Å apart. There, at one mean-value k-point, away from Γ, VASP relaxed ten defect structures with PBEsol, and then, with r²SCAN, the best at each charge that the defect held. A relaxation stops, often at its first step in the second functional, once it is predicted to gain under 4 meV more in the first or 8 meV in the second, and that gain is counted. One that runs out of steps may have up to 50 meV left. The size correction (after Kumagai and Oba) uses a static permittivity of 17 to 45 by axis.", "The remaining notes are on the crystal's structure and ground state.", "The gap in r²SCAN is typically 20 to 30% too narrow, by our tests."], "caution": "Some of these results are doubtful; see the notes after them.", "values": {"host_band_gap_eV": 4.72, "stable_charges": [1, 0], "further_charges_may_be_stable": true, "transition_levels": [{"charges": "+1/0", "above_valence_band_eV": null, "below_conduction_band_eV": null}], "formation_energy_with_fermi_level_at_valence_band_top_eV": {"+1": -4.75, "0": null}, "formation_energy_with_fermi_level_in_mid_gap_eV": -2.39, "growth_for_these_energies": {"favours_the_defect": "most", "chemical_potentials_from_elements_at_0_K_eV": {"La": 0.0, "Ca": -0.3}, "in_equilibrium_with": ["the phases into which the crystal would decompose, in its place", "elemental La", "solid CaO from the Materials Project", "solid La₂O₃ from the Materials Project"]}}, "structure": {"cell": {"a": 3.299, "b": 10.991, "c": 10.884}, "sites": [["Ca", "4c", 0, 0.1122, 0.25], ["Y", "8f", 0, 0.3677, 0.0745], ["O", "4a", 0, 0, 0], ["O", "4c", 0, 0.4673, 0.25], ["O", "8f", 0, 0.2673, 0.6133]], "relaxed_in": "r²SCAN", "starting_structure": "a calculated one from the Materials Project"}, "ground_state": {"method": "r²SCAN", "program": "our DFT code", "energy_above_hull_meV_per_atom": 74, "magnetic_order": "none"}, "notes_on_the_results": {"notes": ["Aligned by the mean electrostatic potential, HSE06's valence-band top lies 0.74 eV below r²SCAN's, and its conduction-band bottom 0.28 eV above r²SCAN's, whose gap is 3.70 eV with the supercell's settings. Unless it is said below, a deep level stays put while those edges move, so its depth changes by that edge's shift.", "The level (+1/0) isn't settled: at a charge of 0, the search for a trapped electron found only one that has at most a quarter of its orbital on any one atom, and whose depth this method can't give. It isn't known whether the defect can turn negative.", "At a charge of +1, it has 6 O at 2.35 to 2.55 Å, where Ca had 6 O at 2.29 to 2.59 Å.", "These energies put the crystal 74 meV per atom above its competing phases of other formulas, so it is taken as level with them, which narrows the chemical potentials' range or fixes them.", "Where La has a partly filled d or f shell, its levels are less sure, since r²SCAN misplaces such a shell. At a charge of −1 the extra electrons spread widely from each of the search's usual starting structures that settled in PBEsol, whose conduction band lies too low. So four distorted starting structures were relaxed again at a k-point where that band lies 0.67 eV higher. None gave a settled structure with those electrons localised in the gap. A DX centre isn't ruled out.", "These further numbers aren't settled. At a charge of 0 the search for a trapped electron found one that is bound by 0.25 eV, but only 19% of it lies on its leading atom. The distortion that traps the electron costs 0.70 eV, so that its light would peak at 3.77 eV.", "These numbers aren't settled, and are only for information. With the Fermi level at the valence-band top, the formation energy came out at −0.05 eV or less at a charge of 0. A bound isn't a run's energy, but that of the next charge with a weakly bound carrier added.", "O₂ is taken as no richer than at 1000 K and 1 bar, and all else is at 0 K. No growth is in equilibrium with so unstable a crystal. Its own atoms' chemical potentials are on average 0.07 eV higher than those that are used, and one element's may be many times that, which would shift the formation energies, but not the levels. When neutral it costs about nothing, so it mixes freely with the host.", "Only the nearest neighbours are listed, so longer bonds may be left out. HSE06 often makes so wide a gap too narrow, by a few tenths of an eV or, in the widest, by over 2 eV, so levels may lie further from one edge or both than is given, and one just inside the true gap may be missed. The edges' error also passes into the formation energies of charged states, and of those with a shallow or localised carrier.", "The remaining notes are on the crystal's structure and ground state.", "Another structure of this formula, one from the Materials Project in space group Fd-3m, lies 17 meV per atom below the crystal."], "on_the_method": {"known_error": "Twenty donors' levels were 0.15 eV from measured ones on average, but the seven deeper than 0.1 eV were 0.4 off and the worst 1.4; formation energies were 0.5 eV off for Schottky and Frenkel pairs, nearly all in halides, and a like calculation of neutral oxygen vacancies was 0.8 eV off."}}, "run_times": {"this_property": ["Our DFT code, r²SCAN single point (14 atoms, 81 k-points): 7 s on 4 vCPUs (AMD EPYC).", "Our DFT code, HSE06 single point (14 atoms, 24 k-points): 10 s on 16 vCPUs (AMD EPYC).", "Our DFT code, r²SCAN single point with band energies (14 atoms, 96 k-points, bands at 4 k-points): 7 s on 4 vCPUs (AMD EPYC).", "Our DFT code, r²SCAN DFPT Γ-point phonons, permittivity and Born charges with their ground state (14 atoms, 81 k-points, further k-points of its own for the field's response): 35 s on 16 vCPUs (AMD EPYC).", "pydefect, finite-size charge corrections, 14 runs: 2 to 3 s each on 4 vCPUs (AMD EPYC), summing to 31 s.", "Its runs, timed or not, include those on the perfect crystal, and any on an element, but not those behind its hull of competing phases."]}}